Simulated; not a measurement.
{"formula": "Nb2Pd9In", "space_group": "P4/mmm", "property": "magnetic ground state among collinear orders", "method": {"name": "r²SCAN", "program": "dft", "known_error": "On metals with no moment on V to Ni or in an f shell in our tests, it told rightly whether a magnet has a net moment or is an antiferromagnet in 4 of 7, gave moments to 7 of 18 that have no magnetic order, and made weak magnets' moments several times too large. Its competing phases and elements may have used any of our builds. Put on one zero, their energies agreed within 0.13 meV per atom in nine of ten, but about one magnetic run in fifty ended in another state."}, "notes": ["The moments are spins alone, and a site's is that within a sphere whose radius is about 0.4 of its atom's shortest bond.", "The polarisation is averaged over about 0.1 eV."], "caution": "Some of these results are doubtful; see the notes after them.", "values": {"magnetic_order": "ferromagnetic", "kind_of_order_is_decided_in_this_method": false, "net_moment_μB_per_formula_unit": 0.48, "magnetisation_T": 0.03, "site_moments_μB": {"Nb": 0.15}, "spin_polarisation_at_fermi_level_percent": 27}, "structure": {"cell": {"a": 3.947, "c": 11.954}, "sites": [["Nb", "2g", 0, 0, 0.3304], ["Pd", "1c", 0.5, 0.5, 0], ["Pd", "2e", 0, 0.5, 0.5], ["Pd", "2h", 0.5, 0.5, 0.3381], ["Pd", "4i", 0, 0.5, 0.1756], ["In", "1a", 0, 0, 0]], "relaxed_in": "r²SCAN", "starting_structure": "a calculated one from the Alexandria database"}, "ground_state": {"method": "r²SCAN", "program": "dft", "energy_above_hull_meV_per_atom": 44}, "notes_on_the_results": {"notes": ["The magnetic order is undecided, since the lowest states are too close to rank with confidence. One of them has no moments, and the values are for another. DFT often gives a metal weak moments that the real one lacks, so this one's may not be real.", "No state is clearly lower than this one, of those found from 11 collinear starts. With the full k-points, and relaxed only where that promised a gain, the best other state, which has no moments, lies 0.8 meV per Nb higher. One rougher run, whose opposed spins are slight within the atomic spheres, ended 0.4 meV per Nb below parallel spins, and isn't counted among the other states."]}}